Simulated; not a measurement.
{"formula": "BiInS3", "space_group": "P2_1/m", "property": "point defect", "of": {"defect": "Mg on In's site"}, "method": {"name": "HSE06 supercell at one k-point, with the atoms held where r²SCAN+rVV10 left them after a search in PBEsol, and corrected for its size", "program": "VASP 6.6.1, with our DFT code for the band gap and the permittivities, and pydefect 0.10.1 for the correction", "known_error": "Only two deep acceptors' levels were checked, which were 0.06 and 0.13 eV deeper than measured."}, "notes": ["Charges from +1 to −1 were calculated, in a supercell of 50 atoms whose images lie 10.2 Å apart. There, at one mean-value k-point, away from Γ, VASP relaxed ten defect structures with PBEsol, and then, with r²SCAN+rVV10, the best at each charge that the defect held. A relaxation stops, often at its first step in the second functional, once it is predicted to gain under 4 meV more in the first or 8 meV in the second, and that gain is counted. One that runs out of steps may have up to 50 meV left. The size correction (after Kumagai and Oba) uses a static permittivity of 14 to 48 by axis.", "This Mg has no valence electron left to give once the defect's charge is −1, so at +1 the further holes are on the host's atoms. Only the nearest neighbours are listed, so longer bonds may be left out.", "The remaining notes are on the crystal's structure and ground state.", "Without spin–orbit coupling, the gap in r²SCAN+rVV10 of a compound of Pb, Bi or Po can be far wider than the real one, as it is in PbTe and Bi₂Te₃.", "With spin–orbit coupling a gap in r²SCAN+rVV10 is usually too narrow, so it needn't be nearer the real one than the gap without."], "caution": "The crystal's structure or ground state is in some doubt; see the notes after the results.", "values": {"host_band_gap_eV": 1.97, "stable_charges": [1, -1], "transition_levels": [{"charges": "+1/-1", "above_valence_band_eV": 0.47, "below_conduction_band_eV": 1.5}]}, "structure": {"cell": {"a": 6.535, "b": 3.887, "c": 9.791, "beta": 92.66}, "sites": [["Bi", "2e", 0.1092, 0.25, 0.3512], ["In", "2e", 0.7436, 0.25, 0.9946], ["S", "2e", 0.0713, 0.25, 0.851], ["S", "2e", 0.4269, 0.25, 0.1474], ["S", "2e", 0.748, 0.25, 0.4799]], "relaxed_in": "r²SCAN+rVV10", "starting_structure": "a calculated one from the Materials Project"}, "ground_state": {"method": "r²SCAN+rVV10", "program": "our DFT code", "energy_above_hull_meV_per_atom": 29, "magnetic_order": "none"}, "notes_on_the_results": {"notes": ["VASP then ran HSE06 on two of the defect's structures and on the perfect cell, with the atoms held. Those are the states that were stable in r²SCAN or might become so, and the hybrid hasn't tested any other charge. The valence-band top is the perfect cell's highest level, moved by r²SCAN's step from its k-point to the true top, and the gap of 2.0 eV is HSE06's by our DFT code. These values leave out spin–orbit coupling, which narrows the ground state's gap by 0.50 eV.", "As the Fermi level rises through the gap, the defect's charge goes from +1 to −1. (+1/−1) lies 0.47 eV above the valence-band top and 1.50 eV below the conduction-band bottom. It takes more than one electron at once (negative U), and there the charge 0 lies 0.45 eV higher by a hydrogen-like estimate.", "Counting from the valence-band top, the study from r²SCAN+rVV10's energies, in the same gap, has (+1/−1) at 0.29 eV.", "At a charge of −1, it has 6 S at 2.57 to 2.70 Å, where In had 6 S at 2.61 to 2.71 Å. At a charge of +1, it has 6 S at 2.54 to 2.61 Å, where In had 6 S at 2.61 to 2.71 Å, and 2 S atoms have moved 0.9 to 1.0 Å off their sites, and two S have formed a bond of 2.10 Å.", "The remaining notes are on the crystal's structure and ground state.", "The crystal lies 29 meV per atom above another structure of this formula, one built by analogy with a form of InSbS₃, in space group Pnma."]}, "run_times": {"this_property": ["Our DFT code, r²SCAN single point, 2 runs (10 atoms): 7 s (36 k-points) and 39 s (150 k-points) on 4 vCPUs.", "Our DFT code, r²SCAN single point with band energies (10 atoms, 36 k-points, bands at 102 k-points): 7 s on 16 vCPUs (Intel Xeon).", "Our DFT code, r²SCAN single point with band energies, 4 runs (10 atoms): from 8 s (72 k-points, bands at 4 k-points) to 15 s (36 k-points, bands at 46 k-points) on 4 vCPUs (Intel Xeon), summing to 48 s.", "Our DFT code, HSE06 single point with band energies (10 atoms, 36 k-points, bands at 5 k-points): 73 s on 16 vCPUs (AMD EPYC).", "Our DFT code, r²SCAN DFPT Γ-point phonons, permittivity and Born charges with their ground state (10 atoms, 60 k-points, further k-points of its own for the field's response): 84 s on 4 vCPUs (AMD EPYC 9R45).", "pydefect, finite-size charge corrections, 12 runs: 2 to 3 s each on 4 vCPUs (AMD EPYC), summing to 27 s.", "Its runs, timed or not, include those on the perfect crystal, and the semilocal search for the defect's structures."]}}